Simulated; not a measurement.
{"formula": "La2MgSnO6", "space_group": "R-3", "property": "effective masses", "method": {"name": "r²SCAN without spin–orbit coupling or phonons, as the bare bands' conductivity masses, averaged over each edge's carriers at 300 K", "program": "The DFT code and BoltzTraP2 26.3.1", "known_error": "In our tests against HSE06 with spin–orbit coupling, r²SCAN's mean masses were 8% off for the electrons of 12 semiconductors and 13% off for the holes of nine, which were mostly too light."}, "notes": ["A carrier's mass is the harmonic mean over directions.", "The distance to the next band is the least at one k-point, among the states within 0.1 eV of the edge.", "Coordinates of k are in the reciprocal axes of the conventional cell.", "The remaining notes are on the crystal's structure and ground state.", "The gap in r²SCAN is typically 20 to 30% too narrow, by our tests."], "caution": "The crystal's structure or ground state is in some doubt; see the notes after the results.", "structure": {"cell": {"a": 5.707, "c": 13.712}, "sites": [["La", "6c", 0, 0, 0.2501], ["Mg", "3a", 0, 0, 0], ["Sn", "3b", 0, 0, 0.5], ["O", "18f", 0.0026, 0.419, 0.2504]], "relaxed_in": "r²SCAN", "starting_structure": "a calculated one from the Alexandria database"}, "values": {"electron_mass_mₑ": 1.8, "electron_masses_by_direction_mₑ": {"in the ab plane": 1.9, "along c": 1.6}, "electron_density_of_states_mass_mₑ": 1.6, "effective_density_of_conduction_states_at_300_K_per_cm3": 5.2e+19, "conduction_bottom_at": "Γ", "distance_to_the_next_conduction_band_eV": 0.0, "hole_mass_mₑ": 2.1, "hole_masses_by_direction_mₑ": {"in the ab plane": 2.7, "along c": 1.4}, "hole_density_of_states_mass_mₑ": 8.1, "effective_density_of_valence_states_at_300_K_per_cm3": 5.8e+20, "valence_top_at": "zone-boundary point k = (0.5, 0, 0.5)", "distance_to_the_next_valence_band_eV": 0.08}, "ground_state": {"method": "r²SCAN", "program": "dft", "energy_above_hull_meV_per_atom": 15, "magnetic_order": "none"}, "notes_on_the_results": {"notes": ["The remaining notes are on the crystal's structure and ground state.", "The crystal lies 15 meV per atom above another structure of this formula, one from the Materials Project in space group P2_1/c."]}, "run_times": {"this_property": ["r²SCAN single point with band energies (10 atoms, 4×4×4 k-mesh, bands at 74 k-points): 9 s on 4 vCPUs (AMD EPYC).", "r²SCAN single point with band energies, 4 runs (10 atoms, 4×4×4 k-mesh): from 7 s (bands at 300 k-points) to 8 s (bands at 320 k-points) on 16 vCPUs (AMD EPYC), summing to 31 s.", "BoltzTraP2, band interpolation and Boltzmann transport (10 atoms, 13 bands, 602 irreducible k-points): 17 s on 4 vCPUs (AMD EPYC).", "Together these used 10 vCPU-minutes."]}}